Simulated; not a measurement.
{"formula": "Tl2PuSnSe4", "space_group": "P2/m", "property": "Bader charges", "method": {"name": "r²SCAN+rVV10, with Bader's analysis of the density", "program": "our DFT code", "known_error": "In our tests on over 100 crystals, our DFT code's and VASP's mean charges of an element differed by 0.01 e in the median, and by about 0.3 e at most, in perchlorates, where our DFT code's match a calculation with all the electrons."}, "notes": ["Sites are numbered by element in the order of the structure's list, and are given only where an element's atoms differ by 0.05 e or more.", "A Bader charge is not an oxidation state: in a salt it's usually smaller, and in an alloy it also counts how the atoms share the space.", "Our own script averages the atoms' charges, and gives any maximum of the density on a bond between two like atoms of a non-metal or metalloid to those atoms.", "Electrons between the atoms, as in an electride, count as an atom's unless the density has a maximum there.", "The values leave out spin–orbit coupling.", "The remaining notes are on the crystal's structure and ground state.", "A partly filled 5f shell has several states in r²SCAN, and a calculation can end in one that is up to 0.1 eV per atom above the lowest, with another gap and another ranking of the magnetic orders.", "r²SCAN puts the filled 5f levels of plutonium too high and the empty ones too low, which can close a gap.", "r²SCAN+rVV10 can give a metal moments that are too large, or that the real one lacks, and can choose the wrong order."], "caution": "The crystal's structure or ground state is in some doubt; see the notes after the results.", "values": {"mean_charges_e": {"Tl": 0.55, "Pu": 1.76, "Sn": 1.01, "Se": -0.97}, "charges_of_unlike_sites_e": {"Tl1": 0.52, "Tl2": 0.58, "Se1": -1.01, "Se2": -0.92}, "mean_basin_volumes_Å3": {"Tl": 30.7, "Pu": 20.9, "Sn": 22.4, "Se": 31.9}}, "structure": {"cell": {"a": 7.412, "b": 4.183, "c": 7.856, "beta": 107.67}, "sites": [["Tl", "1a", 0, 0, 0], ["Tl", "1e", 0.5, 0.5, 0], ["Pu", "1f", 0, 0.5, 0.5], ["Sn", "1g", 0.5, 0, 0.5], ["Se", "2m", 0.2307, 0, 0.7073], ["Se", "2n", 0.2525, 0.5, 0.2892]], "relaxed_in": "r²SCAN+rVV10", "starting_structure": "a calculated one from the Alexandria database"}, "ground_state": {"method": "r²SCAN+rVV10", "program": "our DFT code", "energy_above_hull_meV_per_atom": 28, "magnetic_order": "antiferromagnetic"}, "notes_on_the_results": {"notes": ["The remaining notes are on the crystal's structure and ground state.", "The ground state's moments on plutonium are the spins alone, without the orbital moments that spin–orbit coupling brings. The real moments on plutonium, and their order, may be quite different, or they may vanish."]}, "run_times": {"this_property": ["Our DFT code, r²SCAN+rVV10 single point with Bader charges (16 atoms, 196 k-points, spin-polarised): 3.4 min on 16 vCPUs (Intel Xeon)."]}}